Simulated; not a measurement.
{"formula": "Na2Ni2USe4", "space_group": "P-1", "property": "Bader charges", "method": {"name": "r²SCAN, with Bader's analysis of the density", "program": "our DFT code", "known_error": "In our tests on over 100 crystals, our DFT code's and VASP's mean charges of an element differed by 0.01 e in the median, and by about 0.3 e at most, in perchlorates, where our DFT code's match a calculation with all the electrons."}, "notes": ["Sites are numbered by element in the order of the structure's list, and are given only where an element's atoms differ by 0.05 e or more.", "A Bader charge is not an oxidation state: in a salt it's usually smaller, and in an alloy it also counts how the atoms share the space.", "Our own script averages the atoms' charges, and gives any maximum of the density on a bond between two like atoms of a non-metal or metalloid to those atoms.", "Electrons between the atoms, as in an electride, count as an atom's unless the density has a maximum there.", "The values leave out spin–orbit coupling.", "The remaining notes are on the crystal's structure and ground state.", "A partly filled 5f shell has several states in r²SCAN, and a calculation can end in one that is up to 0.1 eV per atom above the lowest, with another gap and another ranking of the magnetic orders. In our tests, r²SCAN's volumes for metals with moments on uranium ran from 4% too small to 7% too large. An order of the 5f electrons can distort a crystal far more here than it really does: in our tests it strained a cubic one by 3.5%.", "DFT can miss strong correlation in the 5f bands of uranium, so the real states at the Fermi level may be quite different.", "r²SCAN can give a metal moments that are too large, or that the real one lacks, and can choose the wrong order."], "caution": "The crystal's structure or ground state is in some doubt; see the notes after the results.", "structure": {"cell": {"a": 3.945, "b": 7.483, "c": 7.518, "alpha": 111.42, "beta": 91.55, "gamma": 105.01}, "sites": [["Na", "2i", 0.133, 0.2647, 0.5671], ["Ni", "2i", 0.3403, 0.6184, 0.0024], ["U", "1a", 0, 0, 0], ["Se", "2i", 0.1958, 0.4191, 0.203], ["Se", "2i", 0.489, 0.9572, 0.2507]], "relaxed_in": "r²SCAN", "starting_structure": "a calculated one from the Alexandria database"}, "values": {"mean_charges_e": {"Na": 0.87, "Ni": 0.31, "U": 1.87, "Se": -1.05}, "charges_of_unlike_sites_e": {"Se1": -0.98, "Se2": -1.13}, "mean_basin_volumes_Å3": {"Na": 10.1, "Ni": 13.7, "U": 20.0, "Se": 32.5}}, "ground_state": {"method": "r²SCAN", "program": "our DFT code", "energy_above_hull_meV_per_atom": 81, "magnetic_order": "ferrimagnetic", "kind_of_order_is_decided_in_this_method": false}, "notes_on_the_results": {"notes": ["The remaining notes are on the crystal's structure and ground state.", "The crystal's relaxation began in space group C2/m with 9 atoms in the primitive cell, and didn't keep that symmetry.", "The ground state's moments on uranium are the spins alone, without the orbital moments that spin–orbit coupling brings. The real moments on uranium, and their order, may be quite different, and in many such metals they vanish."]}, "run_times": {"this_property": ["Our DFT code, r²SCAN single point with Bader charges (18 atoms, 252 k-points, spin-polarised): 15 min on 16 vCPUs (Intel Xeon)."]}}